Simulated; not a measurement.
{"formula": "Mn4Al3", "space_group": "C2/m", "property": "plasma frequency and Fermi velocity", "method": {"name": "r²SCAN", "program": "The DFT code and BoltzTraP2 26.3.1", "known_error": "In our tests on 28 metals, its plasma frequencies missed the measured ones by 13% in the median and were mostly too high, most of all in the magnets Fe and FeSn, at 1.7 and 2.6 times the measured."}, "notes": ["BoltzTraP2 interpolated the bands from 2160 irreducible k-points. The sums over the Fermi surface are at 300 K, without spin–orbit coupling. The plasma frequency is Drude's, unscreened. All electrons are taken to have one mean free path λ, which isn't calculated. Correlations that make electrons heavier are left out.", "These are the figures of the magnetic order that is given, and can change much with that order.", "The remaining notes are on the crystal's structure and ground state.", "r²SCAN can give a metal moments that are too large, or that the real one lacks, and can choose the wrong order.", "r²SCAN's large moments on Mn made several metals' volumes over 5% too large in our tests."], "values": {"plasma_frequency_eV": 3.05, "rms_fermi_velocity_1e5_m_per_s": 2.56, "resistivity_times_mean_free_path_1e-16_ohm_m2": 15.1, "lowest_plasma_frequency_eV": 2.27, "highest_plasma_frequency_eV": 3.72, "resistivity_times_mean_free_path_along_best_axis_1e-16_ohm_m2": 10.2, "resistivity_times_mean_free_path_along_worst_axis_1e-16_ohm_m2": 24.7}, "structure": {"cell": {"a": 18.981, "b": 3.792, "c": 2.825, "beta": 96.34}, "sites": [["Mn", "4i", 0.1417, 0, 0.1849], ["Mn", "4i", 0.4297, 0, 0.4203], ["Al", "2a", 0, 0, 0], ["Al", "4i", 0.2884, 0, 0.2675]], "relaxed_in": "r²SCAN", "starting_structure": "a calculated one from the Alexandria database"}, "ground_state": {"method": "r²SCAN", "program": "dft", "energy_above_hull_meV_per_atom": 112, "magnetic_order": "antiferromagnetic"}, "notes_on_the_results": {"notes": ["The plasma frequency is 3.72 eV along b, 2.98 at 21° from c and 2.27 at 19° from [101], with a root mean square of 3.05. On their own k-mesh, these sums have 0.78 states per eV and atom at the Fermi level.", "The resistivity times λ is 10.2 × 10⁻¹⁶ Ω m² along b, 16.7 at 30° from c and 24.7 at 28° from [101], with a harmonic mean of 15.1.", "The remaining notes are on the crystal's structure and ground state.", "The crystal's relaxation began in space group I4/mmm with 7 atoms in the primitive cell, and didn't keep that symmetry."]}, "run_times": {"this_property": ["r²SCAN single point with band energies, 11 runs (14 atoms, 480 k-points, spin-polarised): from 24 s (bands at 112 k-points) to 50 s (bands at 540 k-points) on 16 vCPUs (AMD EPYC), summing to 6.7 min.", "BoltzTraP2, band interpolation and Boltzmann transport, 4 runs (14 atoms, 18 bands): from 5 s (112 irreducible k-points) to 22 s (2,160 irreducible k-points) on 4 vCPUs (AMD EPYC), summing to 40 s.", "Together these used 1.8 vCPU-hours."]}}